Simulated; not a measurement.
{"material": "amorphous Zn₅₀Ge₂₆Sn₂₄ oxide", "family": "amorphous oxide semiconductors", "design": {"base": "Zn", "second": "Sn", "second_percent": 24, "third": "Ge", "third_percent": 26, "fourth": null, "fourth_percent": 0}, "nominal_atomic_percent": {"Ge": 10.4, "O": 60.0, "Sn": 9.6, "Zn": 20.0}, "method": "One cell of this glass, which learned potentials quenched from the melt and DFT then relaxed. One cell's values scatter about the glass's. Springs kept the hot anions from pairing. So fast a quench leaves more disorder than a real glass has, and the composition may really crystallise or unmix. VASP then calculated the cells in r²SCAN+rVV10 at one k-point, without spin. A cell counts as relaxed if no force is over 0.15 eV/Å. A learned potential proposes how the ions follow a strain or a field, and directions in which it slides are pinned. That can leave one cell's modulus a fifth too high. The moduli are Voigt's averages, an upper bound. Neighbours are counted within 1.32 times the cation's usual distance to its three nearest anions, and their means are over the cations. The mean bond length averages each kind of bond's median. The formation energy is from the elements' crystals and molecules, whose runs had their own cutoff and k-meshes, with no correction. The electrons' responses are plain r²SCAN's. ε∞ is from our DFT code, by perturbation theory on a 3×3×3 mesh, with the cells as VASP had relaxed them. The ions' part of κ is VASP's, with Born charges from a finite field at one k-point. The spectrum is VASP's, of independent electrons on a 3×3×3 mesh, with the empty bands raised by HSE06's shift. Tauc's line is fitted where α is 30,000 to 200,000 per cm, and no gap is given where it ends well below the cells' lowest transitions. The index is at 633 nm, from our DFT code's ε∞, with that spectrum's dispersion.", "check_against_measurements": {"summary": "Against measurements on dense films and bulk glasses of oxides and oxynitrides, this method's mean error, and its root-mean-square error in a change, were: density 1% low and 5% (45 cases); Young's modulus 18% low and 21% (29 cases); index 1% high and 3% (34 cases); dielectric constant κ 3% low and 37% (76 cases); Tauc gap 13% low and 23% (31 cases, and 1 with no value). Over amorphous materials of all sorts, they were 1% high and 2% for 50 bond lengths, and 1% high and 13% for 53 coordination numbers. No formation energy or thermal conductivity was compared. Those cases had ε∞ from VASP's finite field at one k-point, so the index and κ with our DFT code's ε∞ haven't been compared with measurements.", "properties": {"density": {"bar": "met", "least_change_taken_as_resolved": "12%"}, "Young's modulus": {"bar": "missed, with an error in a change of 21% (23% among films), against a bar of 11% and 64% for predicting no change", "least_change_taken_as_resolved": "26%"}, "refractive index": {"bar": "missed, with an error in a change of 4.1% among films, against a bar of 3.5% and 19% for predicting no change", "least_change_taken_as_resolved": "7%"}, "dielectric constant κ": {"bar": "missed, with an error in a change of 37% (45% among films), against a bar of 15% and 90% for predicting no change", "least_change_taken_as_resolved": "57%"}, "mean bond length": {"bar": "missed, with an error in a change of 2.7% among films, against a bar of 2% and 22% for predicting no change", "least_change_taken_as_resolved": "4%"}, "mean coordination number": {"bar": "missed, with an error in a change of 13% (15% among films), against a bar of 10% and 69% for predicting no change", "least_change_taken_as_resolved": "17%"}}}, "atoms_in_the_cell": {"Ge": 10, "O": 60, "Sn": 10, "Zn": 20}, "density_g_per_cm3": 5.472, "youngs_modulus_gpa": 97.588, "mean_coordination": 4.775, "mean_bond_length_angstrom": 1.972, "formation_energy_ev_per_atom": -1.68, "static_dielectric_constant": 12.075, "refractive_index": 1.985, "bulk_modulus_gpa": 100.446, "shear_modulus_gpa": 36.466, "electronic_dielectric_constant": 3.786, "hse06_gap_between_levels_at_gamma_ev": 2.725, "failures": [], "structure_from_the_learned_potential": {"cubic_cell_side_angstrom": 10.838, "positions_angstrom": {"Ge": [[0.444, 0.11, 7.62], [0.225, 6.727, 4.531], [6.368, 4.76, 1.411], [4.804, 8.977, 3.816], [9.49, 4.001, 8.332], [8.277, 7.05, 0.615], [1.871, 4.558, 9.779], [6.555, 0.158, 9.76], [8.396, 8.205, 6.037], [2.994, 2.111, 6.308]], "O": [[7.009, 1.107, 6.3], [8.364, 9.701, 5.069], [1.02, 4.881, 0.46], [10.277, 3.39, 6.878], [2.229, 2.886, 9.906], [4.304, 2.461, 4.987], [0.203, 4.999, 4.598], [6.099, 9.901, 8.464], [9.804, 6.945, 10.545], [4.222, 1.406, 7.425], [9.245, 3.431, 9.966], [6.926, 7.572, 10.49], [2.948, 0.164, 10.423], [7.06, 7.117, 6.016], [0.491, 10.179, 9.18], [1.28, 7.694, 8.757], [5.576, 4.263, 6.712], [7.896, 3.312, 7.718], [8.162, 10.527, 10.284], [2.121, 1.403, 4.929], [9.974, 1.627, 4.657], [1.206, 8.727, 0.719], [2.503, 6.866, 2.076], [7.932, 5.641, 1.587], [6.196, 1.808, 9.33], [5.599, 4.538, 3.085], [6.268, 1.304, 3.335], [8.742, 0.174, 2.494], [8.83, 5.658, 8.099], [9.56, 3.066, 2.234], [9.459, 7.533, 4.765], [3.704, 2.202, 1.643], [3.419, 6.801, 6.601], [3.36, 5.365, 9.284], [1.646, 7.844, 4.655], [7.85, 3.255, 4.701], [0.096, 1.422, 0.309], [1.681, 1.346, 7.495], [3.918, 8.133, 10.307], [0.469, 4.975, 8.661], [2.936, 9.495, 7.835], [5.778, 10.756, 0.487], [3.393, 9.737, 3.117], [1.192, 2.227, 2.609], [9.676, 0.824, 7.676], [4.685, 7.246, 4.112], [0.609, 9.778, 6.291], [6.901, 2.978, 1.312], [0.342, 10.05, 3.213], [8.457, 8.445, 1.694], [2.564, 3.756, 6.793], [0.383, 6.703, 6.533], [5.073, 9.482, 5.542], [8.92, 8.338, 7.733], [10.809, 7.394, 2.785], [5.043, 6.082, 1.256], [6.185, 4.76, 10.398], [2.754, 4.487, 3.704], [6.33, 9.436, 3.183], [5.776, 6.77, 8.234]], "Sn": [[7.988, 2.188, 2.981], [2.303, 9.194, 9.884], [3.004, 2.55, 3.429], [10.314, 6.931, 8.523], [1.804, 8.637, 2.658], [3.94, 5.817, 2.934], [1.936, 8.103, 6.764], [4.969, 6.507, 10.083], [8.77, 2.07, 6.234], [9.359, 9.115, 3.315]], "Zn": [[7.077, 8.244, 8.679], [0.704, 6.735, 0.936], [5.389, 1.433, 1.573], [0.563, 0.317, 4.839], [3.903, 5.07, 7.318], [7.0, 5.419, 7.327], [5.908, 3.586, 4.833], [4.609, 10.278, 7.286], [2.079, 1.608, 0.641], [10.783, 3.34, 3.711], [10.585, 0.903, 2.11], [7.215, 9.98, 1.467], [5.161, 7.467, 6.229], [10.528, 3.378, 0.585], [6.002, 2.39, 7.422], [0.896, 4.619, 6.446], [7.307, 3.178, 10.088], [6.607, 10.826, 4.787], [9.849, 0.404, 9.956], [3.025, 1.382, 8.996]]}}, "structure_relaxed_by_dft": {"cubic_cell_side_angstrom": 10.826, "positions_angstrom": {"Ge": [[0.449, 0.104, 7.623], [0.207, 6.718, 4.516], [6.354, 4.743, 1.4], [4.813, 8.968, 3.798], [9.501, 4.0, 8.339], [8.267, 7.041, 0.615], [1.869, 4.553, 9.769], [6.529, 0.161, 9.738], [8.393, 8.233, 6.036], [2.987, 2.101, 6.294]], "O": [[7.011, 1.101, 6.323], [8.367, 9.735, 5.074], [1.026, 4.884, 0.469], [10.274, 3.381, 6.874], [2.235, 2.88, 9.901], [4.301, 2.469, 4.985], [0.19, 4.985, 4.591], [6.085, 9.89, 8.437], [9.793, 6.948, 10.526], [4.227, 1.411, 7.413], [9.252, 3.432, 9.976], [6.909, 7.58, 10.485], [2.946, 0.164, 10.405], [7.056, 7.139, 6.028], [0.484, 10.145, 9.18], [1.295, 7.669, 8.751], [5.588, 4.276, 6.701], [7.898, 3.306, 7.732], [8.142, 10.531, 10.265], [2.148, 1.349, 4.914], [9.974, 1.615, 4.672], [1.209, 8.73, 0.723], [2.506, 6.859, 2.084], [7.918, 5.629, 1.583], [6.168, 1.818, 9.327], [5.593, 4.521, 3.079], [6.245, 1.317, 3.345], [8.723, 0.183, 2.487], [8.827, 5.658, 8.102], [9.556, 3.064, 2.247], [9.435, 7.549, 4.752], [3.705, 2.182, 1.633], [3.406, 6.788, 6.589], [3.359, 5.365, 9.276], [1.634, 7.843, 4.65], [7.851, 3.239, 4.706], [0.096, 1.42, 0.302], [1.682, 1.344, 7.489], [3.908, 8.122, 10.307], [0.459, 4.969, 8.656], [2.929, 9.481, 7.813], [5.747, 10.727, 0.476], [3.392, 9.73, 3.107], [1.195, 2.206, 2.609], [9.666, 0.824, 7.696], [4.69, 7.235, 4.111], [0.592, 9.75, 6.292], [6.907, 2.96, 1.302], [0.336, 10.041, 3.2], [8.465, 8.444, 1.681], [2.561, 3.755, 6.781], [0.36, 6.7, 6.524], [5.071, 9.485, 5.524], [8.914, 8.349, 7.74], [10.79, 7.382, 2.773], [5.03, 6.068, 1.253], [6.176, 4.75, 10.374], [2.738, 4.468, 3.672], [6.348, 9.421, 3.167], [5.762, 6.769, 8.225]], "Sn": [[7.98, 2.178, 2.98], [2.299, 9.185, 9.872], [3.012, 2.528, 3.42], [10.303, 6.942, 8.518], [1.798, 8.626, 2.658], [3.938, 5.807, 2.937], [1.927, 8.088, 6.75], [4.963, 6.502, 10.073], [8.766, 2.065, 6.244], [9.332, 9.128, 3.312]], "Zn": [[7.074, 8.244, 8.669], [0.697, 6.737, 0.932], [5.401, 1.431, 1.554], [0.567, 0.298, 4.835], [3.909, 5.061, 7.313], [7.005, 5.432, 7.339], [5.915, 3.581, 4.83], [4.595, 10.275, 7.263], [2.072, 1.582, 0.646], [10.778, 3.316, 3.728], [10.569, 0.893, 2.097], [7.199, 9.946, 1.433], [5.152, 7.462, 6.232], [10.534, 3.376, 0.608], [5.995, 2.407, 7.42], [0.897, 4.623, 6.441], [7.317, 3.172, 10.068], [6.586, 0.009, 4.794], [9.827, 0.436, 9.921], [3.052, 1.402, 8.991]]}}, "run_times": ["r²SCAN response to a field in our DFT code, 4 runs (100 atoms): 27 to 42 s each on one H100."]}